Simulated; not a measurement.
{"formula": "C16H12CuN4O4", "space_group": "C2/c", "property": "orbital make-up of the electronic states", "method": {"name": "r²SCAN+rVV10, with Löwdin's projections of the states", "program": "our DFT code", "known_error": "In our tests on 61 crystals, our DFT code and VASP agreed within 0.05 eV on a centre and 1 point on a share nine times in ten, but another choice of orbitals often changes a share by 10 to 60% of itself, and typically moves a centre by 0.1 eV, or by 0.3 for an early metal's d and 0.7 for a metal's p."}, "notes": ["Our DFT code projects the states on free atoms' orbitals, made orthogonal by Löwdin's method, and our own script averages over energy, so counts and shares are approximate.", "A shell's centre is the mean energy of the middle 80% of its filled states, over all its element's atoms, and its marks are the means around their 10% and 90% points. Its count includes its share of the bonds, so a formally empty shell has one too.", "Energies are from the valence-band top, and states are counted down to −12 eV. A shell may have gaps between its marks, so its centre is a mean and needn't be a level. Weight in a distant band can pull a mark far out, and the centre too.", "The shares of the highest filled and the lowest empty state are means over any states that are degenerate with them. Those within 0.3 eV can differ, since a flatter band nearby can outweigh that state.", "The rest of the states lies in shells that aren't named, such as most elements' outer s, or in no orbital, as between the atoms. Most metals' empty p shells aren't projected on, so their neighbours' counts and shares take in part of that weight.", "The remaining notes are on the crystal's structure and ground state.", "r²SCAN binds monovalent Cu in oxides too weakly against divalent Cu and the metal, by about 0.1 eV for each Cu atom in our test against measurement. So it makes Cu₂O unstable against CuO and Cu, though the real one is stable.", "Without a U, the gap in r²SCAN+rVV10 of a compound with moments on an open d shell can be several times too narrow.", "r²SCAN+rVV10 can choose the wrong magnetic order, or give one to a crystal that really has none."], "caution": "Some of these results are doubtful; see the notes after them.", "structure": {"cell": {"a": 15.781, "b": 11.217, "c": 8.209, "beta": 94.31}, "sites": [["Cu", "4e", 0, 0.166, 0.25], ["C", "8f", 0.0406, 0.0247, 0.9629], ["C", "8f", 0.0574, 0.3595, 0.473], ["C", "8f", 0.1133, 0.4401, 0.5537], ["C", "8f", 0.1612, 0.2931, 0.3184], ["C", "8f", 0.1971, 0.4488, 0.5134], ["C", "8f", 0.2004, 0.1491, 0.684], ["C", "8f", 0.2229, 0.3732, 0.392], ["C", "8f", 0.2177, 0.2382, 0.7953], ["O", "8f", 0.0718, 0.0366, 0.3536], ["O", "8f", 0.0697, 0.1215, 0.0173], ["N", "8f", 0.0801, 0.2865, 0.3545], ["N", "8f", 0.1988, 0.2264, 0.2063], ["H", "8f", 0.0077, 0.3512, -0.0049], ["H", "8f", 0.0904, 0.4944, 0.6503], ["H", "8f", 0.1405, 0.1039, 0.663], ["H", "8f", 0.167, 0.1671, 0.1297], ["H", "8f", 0.1763, 0.2805, 0.8765], ["H", "8f", 0.2415, 0.5098, 0.5774]], "relaxed_in": "r²SCAN+rVV10", "starting_structure": "a measured one from the Crystallography Open Database"}, "values": {"filled_shells": {"Cu 3d": {"electrons_per_atom": 9.3, "centre_eV": -2.42, "lower_mark_eV": -4.8, "upper_mark_eV": -0.8}, "C 2p": {"electrons_per_atom": 2.6, "centre_eV": -5.62, "lower_mark_eV": -9.9, "upper_mark_eV": -1.4}, "O 2p": {"electrons_per_atom": 4.7, "centre_eV": -4.44, "lower_mark_eV": -8.3, "upper_mark_eV": -1.6}, "N 2p": {"electrons_per_atom": 3.5, "centre_eV": -6.1, "lower_mark_eV": -10.6, "upper_mark_eV": -1.8}, "H 1s": {"electrons_per_atom": 0.6, "centre_eV": -6.97, "lower_mark_eV": -10.6, "upper_mark_eV": -4.4}}, "shares_within_0.3_eV_of_the_valence_band_top_percent": {"Cu 3d": 54, "O 2p": 38, "N 2p": 2, "C 2p": 2, "the rest": 4}, "shares_within_0.3_eV_of_the_conduction_band_bottom_percent": {"Cu 3d": 61, "O 2p": 16, "N 2p": 11, "C 2p": 3, "H 1s": 1, "the rest": 8}, "shares_of_the_highest_filled_state_percent": {"Cu 3d": 51, "O 2p": 43, "N 2p": 1, "C 2p": 1, "the rest": 4}, "shares_of_the_lowest_empty_state_percent": {"Cu 3d": 63, "O 2p": 13, "N 2p": 12, "C 2p": 4, "H 1s": 1, "the rest": 8}, "other_spins_edge_below_the_valence_band_top_eV": 0.44, "other_spins_edge_above_the_conduction_band_bottom_eV": 1.24, "top_and_bottom_have_opposite_spins": false}, "ground_state": {"method": "r²SCAN+rVV10", "program": "our DFT code", "energy_above_hull_meV_per_atom": 217, "magnetic_order": "ferromagnetic", "kind_of_order_is_decided_in_this_method": false}, "notes_on_the_results": {"notes": ["What a shell has below the lowest energy that is counted, as in the 2s bands of N, O and F, is left out, so its count can be short. That limit may run through a band here, so the marks and centres of N 2p and H 1s may depend on it.", "The remaining notes are on the crystal's structure and ground state.", "Its volume ends 6% smaller than in the measured structure from which it began. The calculation leaves out thermal and zero-point expansion.", "The magnetic order is undecided, since the lowest states are too close to rank with confidence."]}, "run_times": {"this_property": ["Our DFT code, r²SCAN+rVV10 single point with density of states (74 atoms, 3×3×3 k-mesh, 252-point k-mesh for the density of states, spin-polarised): 5.0 min on 16 vCPUs (AMD EPYC)."]}}